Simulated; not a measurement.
{"formula": "In2Se3", "space_group": "R-3", "property": "relaxed structure and formation energy", "method": {"name": "r²SCAN+rVV10", "program": "dft"}, "notes": ["A learned potential took the relaxation's first steps, and DFT finished it. No distortion of lower symmetry was looked for, except any that an order of spins or orbitals brings, so the crystal may be unstable against one.", "The hull is built from a list of measured and predicted phases of these elements, in the same method. Most of those were relaxed by a learned potential and then loosely by DFT, which in a few left the potential's cell as it was.", "A label such as In1 counts that element's sites, in the structure's order.", "The formation energy is relative to fcc In and trigonal Se."], "caution": "Some of these results are doubtful; see the notes after them.", "structure": {"cell": {"a": 6.825, "c": 19.372}, "sites": [["In", "3a", 0, 0, 0], ["In", "3b", 0, 0, 0.5], ["In", "6c", 0, 0, 0.1798], ["Se", "18f", 0.0082, 0.3543, 0.7536]], "relaxed_in": "r²SCAN+rVV10", "before_relaxation": {"source": "a calculated one from the Open Quantum Materials Database", "space_group": "R-3", "cell": {"a": 6.916, "c": 19.679}, "sites": [["In", "3a", 0, 0, 0], ["In", "3b", 0, 0, 0.5], ["In", "6c", 0, 0, 0.1785], ["Se", "18f", 0.0095, 0.3555, 0.7544]]}}, "values": {"formation_energy_eV_per_atom": -0.632, "energy_above_hull_meV_per_atom": 42, "cohesive_energy_eV_per_atom": 3.31, "band_gap_eV": 0.14, "gap_is_direct": false, "least_direct_gap_eV": 0.32, "density_g_per_cm3": 5.95, "volume_Å3_per_atom": 26.05, "magnetic_order": "none", "dimensions_of_bonding": 3, "is_polar": false, "nearest_neighbours_Å": {"In–Se": 2.72}, "neighbours": {"In1": "6 Se at 2.75 Å [InSe₆ octahedron, angles 86 to 94°]", "In2": "6 Se at 2.74 Å [InSe₆ octahedron]", "In3": "6 Se (3 at 2.72 and 3 at 2.82 Å) [InSe₆ octahedron, angles 84 to 99°]", "Se": "4 In at 2.72 to 2.82 Å"}, "shortest_distances_of_other_pairs_Å": {"In–In": 3.48}, "lowest_mixture_of_other_formulas": [{"formula": "In11Se16", "space_group": "P-4m2", "share_of_atoms": 0.982, "formation_energy_eV_per_atom": -0.661, "structure_is_by_analogy": true}, {"formula": "Se", "share_of_atoms": 0.018}], "energy_above_that_mixture_meV_per_atom": 17}, "measured": ["Measured on In2Se3 (α): band gap 1.2 eV.", "Measured on In2Se3 (phase not stated): band gap 1.3 eV.", "Measured on In2Se3 (α): band gap 1.35 eV.", "Measured on In2Se3 (phase not stated): cohesive energy 3.05 eV per atom (heats of formation).", "Measured on In2Se3 (phase not stated): density 5.67 g/cm³ (300 K).", "Measured on In2Se3 (orthorhombic): density 5.67 g/cm³.", "Measured on In2Se3 (phase not stated): formation enthalpy -82 kcal/mol (298 K).", "Measured on In2Se3 (α): formation enthalpy -344 kJ/mol (298.15 K, combustion calorimetry).", "Measured on In2Se3 (R3m): formation enthalpy -275.8 kJ/mol, or -0.5717 eV/atom (recommended value from an assessment of experiments).", "Measured on In2Se3 (phase not stated): smallest direct gap 1.42 eV (direct).", "Measured on In2Se3 (R-3m): volume 27.85 Å³/atom (diffraction)."], "notes_on_the_results": {"notes": ["With a gap as narrow as this crystal's, r²SCAN+rVV10 can put the wrong valley lowest, as it does in Ge.", "Through its 6 Se, In1 shares faces with 2 In, and corners with 12 In (In–Se–In 129 to 136°). Through its 6 Se, In2 shares edges with 6 In, and corners with 6 In (In–Se–In 136°). Through its 6 Se, In3 shares a face with 1 In, edges with 6 In, and corners with 3 In (In–Se–In 129°).", "The crystal lies 42 meV per atom above another structure of this formula, one built by analogy with a form of In₂S₃, in space group I4_1/amd. That structure has a formation energy of −0.674 eV per atom and 27.2 Å³ per atom, and is listed with 40 atoms in its primitive cell. On its own mesh of k-points, that structure's gap is 0.7 eV in r²SCAN+rVV10 (a full calculation, which looks between those k-points, may find it up to 1 eV narrower, or closed).", "Another structure of this formula, a measured one (COD 2106380) in space group P6_1, lies 37 meV per atom below the crystal.", "No moments survive from a start with parallel spins.", "The band gap is indirect, from a point near k = (0.3, −0.16, 0.08) to Γ. At their nearest, the two edges' k-points lie 0.28 Å⁻¹ apart. The least direct gap lies at Γ. Here k is in the reciprocal axes of the conventional cell.", "In r²SCAN+rVV10, a gap as narrow as this crystal's is often half the real one, or less."], "on_the_method": {"known_error": "On compounds with a large volume per atom in our tests, it missed measured formation enthalpies by 0.06 eV per atom and volumes by 1.7% on average. Its competing phases and elements may have used any of our builds. Put on one zero, their energies agreed within 0.13 meV per atom in nine of ten, but about one magnetic run in fifty ended in another state."}}, "run_times": {"relaxation_and_ground_state": ["The learned potential PET-MAD, first guess at the structure, which DFT may not use (10 atoms): 15 s on 4 vCPUs (AMD EPYC).", "r²SCAN+rVV10 single point, 4 runs (10 atoms): from 10 s (50 k-points, spin-polarised) to 17 s (4×4×4 k-mesh, spin-polarised, light settings) on 4 vCPUs, summing to 50 s.", "r²SCAN+rVV10 relaxation (10 atoms, 196 k-points, 5 steps): 11 s on 16 vCPUs (AMD EPYC).", "r²SCAN+rVV10 single point with band energies, 2 runs (10 atoms, 98 k-points): 5 s (bands at 33 k-points) and 7 s (bands at 91 k-points) on 16 vCPUs (AMD EPYC).", "r²SCAN+rVV10 single point with band energies (10 atoms, 98 k-points, bands at 30 k-points): 17 s on 4 vCPUs (Intel Xeon).", "Together these used 12 vCPU-minutes."]}}